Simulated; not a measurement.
{"formula": "SrNp4O12", "space_group": "C2/m", "property": "Mössbauer parameters", "of": {"nucleus": "237Np"}, "method": {"name": "r²SCAN", "program": "dft", "known_error": "In our tests its isomer shifts missed 6 measured ones by 6 mm/s on average, of a range of 92."}, "notes": ["The parameters are for atoms at rest. They are calculated with harder PAW data than usual. Velocities are for the γ ray of 59.54 keV. They are calculated without the U, on the structure and in the magnetic order that r²SCAN+U gave. The coupling is eQVzz, for the ground level's tabulated quadrupole moment Q of +3886 mb (Stone, IAEA, INDC(NDS)-0833, 2021). A site's number counts its element's sites in the structure's order.", "The isomer shift is against NpAl₂, from the density at the nucleus by a straight line that is fitted to the measured shifts of 6 sites. So few sites, of which only one is in a metal, make the known error itself unsure. The one of Np(VI) was missed by 16 mm/s when it was left out of the fit. We haven't compared this nucleus's calculated couplings with measured ones.", "Spin–orbit coupling is left out, which can move the gradients at and beside Np. In our tests it moved some heavy elements' by next to nothing, and Bi's in Bi₂Se₃ by over half.", "The gradients are those of the magnetic state, whose order, uneven filling of the orbitals or slight distortion can give a site a gradient or an asymmetry that the structure's symmetry forbids.", "The line was fitted to shifts from −57 to +35 mm/s, so one outside that range may be further off.", "The remaining notes are on the crystal's structure and ground state.", "The ground state's moments on neptunium are the spins alone, without the orbital moments that spin–orbit coupling brings. The real moments on neptunium, and their order, may be quite different, or they may vanish.", "With spin–orbit coupling a gap in r²SCAN+U is usually too narrow, so it needn't be nearer the real one than the gap without.", "r²SCAN+U can choose the wrong magnetic order, or give one to a crystal that really has none.", "With a U, an order of the f orbitals can distort a crystal far more than it really does."], "caution": "The crystal's structure or ground state is in some doubt; see the notes after the results.", "structure": {"cell": {"a": 11.598, "b": 8.344, "c": 8.295, "beta": 133.31}, "sites": [["Sr", "2a", 0, 0, 0], ["Np", "4e", 0.25, 0.25, 0], ["Np", "4f", 0.25, 0.25, 0.5], ["O", "4i", 0.2176, 0, 0.4289], ["O", "4i", 0.2379, 0, 0.0277], ["O", "8j", 0.0253, 0.2495, 0.8154], ["O", "8j", 0.231, 0.2298, 0.7203]], "relaxed_in": "r²SCAN+U (U = 1 eV on Np)", "starting_structure": "a calculated one from the Alexandria database"}, "values": {"sites": {"Np1": {"isomer_shift_mm_per_s": -58, "quadrupole_coupling_mm_per_s": null}, "Np2": {"isomer_shift_mm_per_s": -33, "quadrupole_coupling_mm_per_s": null}}, "mean_isomer_shift_mm_per_s": -45}, "ground_state": {"method": "r²SCAN+U", "program": "dft", "energy_above_hull_meV_per_atom": 74, "magnetic_order": "antiferromagnetic"}, "notes_on_the_results": {"notes": ["At Np1 the calculation gives a quadrupole coupling eQVzz of +75.95 mm/s, from Vzz = +38.8 at 13° to its shortest bond (to O) and η = 0.74, with Vzz in 10²¹ V/m².", "At Np2 the calculation gives a quadrupole coupling eQVzz of +71.52 mm/s, from Vzz = +36.6 at 74° to its shortest bond (to O) and η = 0.96, with Vzz in 10²¹ V/m².", "No quadrupole coupling is given as a value, since the f shell may be partly filled, and this calculation can't be relied on for which of its orbitals are filled.", "No hyperfine field is given, since at Np it usually comes mostly from the 5f electrons' orbital moment, which needs spin–orbit coupling.", "The remaining notes are on the crystal's structure and ground state.", "The crystal's relaxation began in space group I4/mmm with 17 atoms in the primitive cell, and didn't keep that symmetry.", "The electrons with a U may settle in several states, and this is the lowest that a search found in this cell."]}, "run_times": {"this_property": ["r²SCAN single point, 2 runs (17 atoms, spin-polarised): 23 s (32 k-points) and 2.1 min (144 k-points) on 16 vCPUs (Intel Xeon).", "r²SCAN single point with electric field gradients (17 atoms, 144 k-points, spin-polarised, 800 eV cutoff): 3.5 min on 16 vCPUs (Intel Xeon).", "Together these used 96 vCPU-minutes."]}}